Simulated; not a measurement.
{"formula": "Mn2IBr2F", "space_group": "P3m1", "property": "magnetic ordering temperature, exchange couplings and magnons", "method": {"name": "r²SCAN+U+rVV10 (U = 1.7 eV on Mn) fit to collinear orders' energies, with a classical Monte Carlo", "program": "The DFT code and UppASD 6.0.2", "known_error": "On oxides and fluorides with a U it was mostly too low, and came within a quarter of the measured ordering temperature for 7 of 9 in our first test but only 1 of 11 in a second, where it gave 0.1 to 2 times the measured one, and it was far too high for a ferromagnetic iodide."}, "notes": ["These values belong to the calculated collinear order, which may well not be the real one, and another order would have others.", "The couplings are from the energies of collinear orders, with the relaxed crystal held. 20 runs were made, in cells of up to 24 atoms. The k-meshes have 18 to 60 points.", "The model leaves out anisotropy, which can hold a collinear order against a small gain.", "The Curie–Weiss temperature is much rougher than an ordering temperature, and can have the wrong sign where couplings compete.", "A coupling's neighbours are the number of such pairs that an atom of its first site has, on average.", "With the same couplings, quantum spins S would have mean-field and Curie–Weiss temperatures (S + 1)/S times as large as these classical ones.", "With a U the couplings and magnons may still be too strong. Classical spins order too low, which can hide that in the temperature.", "An element's sites are numbered as they come in the structure.", "The values leave out spin–orbit coupling.", "The remaining notes are on the crystal's structure and ground state.", "In our tests on five chlorides and bromides, the gap in r²SCAN with a U was up to 1.5 eV too narrow. We have tested no fluoride, whose gap may be several eV too narrow.", "With spin–orbit coupling a gap in r²SCAN+U+rVV10 is usually too narrow, so it needn't be nearer the real one than the gap without.", "r²SCAN+U+rVV10 can choose the wrong magnetic order, or give one to a crystal that really has none."], "caution": "Some of these results are doubtful; see the notes after them.", "structure": {"cell": {"a": 3.832, "c": 11.222}, "sites": [["Mn", "1a", 0, 0, 0], ["Mn", "1b", "1/3", "2/3", 0.4076], ["I", "1c", "2/3", "1/3", 0.5644], ["Br", "1a", 0, 0, 0.2691], ["Br", "1b", "1/3", "2/3", 0.8607], ["F", "1c", "2/3", "1/3", 0.058]], "relaxed_in": "r²SCAN+U+rVV10 (U = 1.7 eV on Mn)", "starting_structure": "a calculated one, made by putting other elements into a structure from the Materials Project or the Crystallography Open Database and relaxing it with the learned potential PET-OMat"}, "values": {"curie_temperature_K": null, "mean_field_temperature_K": null, "curie_weiss_temperature_K": -29, "model_keeps_the_order": false, "magnon_bandwidth_meV": null, "mean_spins_with_what_they_induce_μB": {"Mn2": 5.0, "Mn1": 5.0}, "chief_couplings": [{"pair": "Mn1–Mn1", "distance_Å": 3.83, "neighbours": 6, "spins": "parallel", "J_meV": -0.32}, {"pair": "Mn1–Mn1", "distance_Å": 7.66, "neighbours": 6, "spins": "parallel", "J_meV": -0.1}, {"pair": "Mn2–Mn1", "distance_Å": 5.08, "neighbours": 3, "spins": "opposed", "J_meV": -1.2}, {"pair": "Mn2–Mn1", "distance_Å": 7.01, "neighbours": 3, "spins": "opposed", "J_meV": -0.18}, {"pair": "Mn2–Mn2", "distance_Å": 6.64, "neighbours": 6, "spins": "parallel", "J_meV": -0.21}, {"pair": "Mn2–Mn2", "distance_Å": 7.66, "neighbours": 6, "spins": "parallel", "J_meV": -0.53}]}, "ground_state": {"method": "r²SCAN+U+rVV10", "program": "dft", "energy_above_hull_meV_per_atom": 113, "magnetic_order": "ferrimagnetic", "kind_of_order_is_decided_in_this_method": false}, "notes_on_the_results": {"notes": ["They are fitted to E = −Σ J e·e over pairs of unit vectors, so a positive J favours parallel spins. There are 10 couplings, out to 7.7 Å, which take in those of longer bonds. Of the couplings, 4 are too small to tell from none, and taken as none. The fit misses the energies by 0.12 meV per spin, where those energies span 4.8 meV per spin. So large a misfit could hide weak couplings that matter, so the results are rough. One of the orders lies 0.58 meV per spin below the calculated order.", "All of one atom's couplings add up to: Mn2 −0.30, Mn1 +1.61 meV. In such a sum each counts as positive where it favours this order. In the model, parallel spins lie 4.1 meV per spin above this order, with the structure held.", "Cooled in UppASD, the model ends in a spiral or canted state, 1.6 meV per spin below this order. That gain is 82.7% of the cooled state's energy. In that state the Mn2–Mn1 pairs at 5.08 Å that are opposed in this order have a mean cosine of −0.71, and the Mn2–Mn2 pairs at 7.66 Å that are parallel in this order have a mean cosine of −0.48.", "In a classical Monte Carlo (UppASD) the cooled state orders at 7.2 K, against 15 K in mean field. Since that state isn't the collinear order that was calculated, neither of its temperatures is given as a value.", "The remaining notes are on the crystal's structure and ground state.", "The crystal's relaxation began in space group Cm with 6 atoms in the primitive cell, and ended within 0.03 Å of the higher symmetry of space group P3m1.", "The magnetic order is undecided, since the lowest states are too close to rank with confidence.", "In rougher runs, whose k-points may differ, another magnetic order lies only 0.7 meV per Mn above the one that is given, and has a gap in r²SCAN+U+rVV10 that is about 0.6 eV wider."]}, "run_times": {"this_property": ["r²SCAN+U+rVV10 single point, 5 runs (spin-polarised): from 11 s (6 atoms, 60 k-points) to 24 s (12 atoms, 36 k-points) on 4 vCPUs (Intel Xeon), summing to 77 s.", "r²SCAN+U+rVV10 single point, 15 runs (spin-polarised): from 6 s (12 atoms, 30 k-points) to 27 s (24 atoms, 20 k-points) on 16 vCPUs (Intel Xeon), summing to 3.9 min.", "UppASD, classical Heisenberg Monte Carlo temperature scan with the model's ground state (2 spins and 18 couplings per cell, supercells of some thousands of spins): 24 s on 16 vCPUs (AMD EPYC).", "Together these used 74 vCPU-minutes."]}}